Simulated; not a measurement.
{"material": "GaSb/Zn₀.₆₈₇₅Mg₀.₃₁₂₅Te on GaSb(110)", "family": "junctions between semiconductors of different families", "design": {"substrate": "GaSb", "face": "110", "first": "GaSb", "second": "Zn0.6875Mg0.3125Te"}, "junction": "GaSb/Zn₀.₆₈₇₅Mg₀.₃₁₂₅Te on GaSb(110)", "substrate": "GaSb", "face": "110", "method": "VASP. Each layer is strained to the substrate's lattice and relaxed in r²SCAN+rVV10. Its band edges are HSE06's, plus the shift that spin–orbit coupling gives the valence edge in r²SCAN. A superlattice of the two, relaxed in r²SCAN, lines them up. An alloy's conduction edge is the centre of its lowest unfolded valley. Its valence edge comes from the centre of its cell's three top levels, split again by the standard three-band formula, with its parents' calculated splitting under this strain and the cell's own strength of spin–orbit coupling.", "check_against_measurements": {"summary": "Against 14 measured junctions between families, the barrier for holes missed by 0.38 eV on average and by up to 0.75. Ten have germanium or its tin alloy as one side, six of them from one laboratory, and all ten steps came out too large in size. Only two join a III–V to a II–VI, and both came out about 0.2 eV too small. The other two, with silicon and copper chloride, came out 0.6 eV too small, and silicon-rich layers were left out of these rules after that was seen. Ten were measured on (001), where the offset depends on the interface's make-up, and all were calculated on (110). Barriers for electrons missed by 0.34 on average, their changes were no better than predicting none, and the gaps weren't scored.", "properties": {"barrier for holes": {"bar": "missed, with values 0.38 eV off on average against a bar of 0.34, though its error in a change is 0.17 where predicting no change has 0.49", "least_change_taken_as_resolved": "0.65 eV"}}, "failed": {"barrier for electrons": "an error in a change of 0.34 eV, against a bar of 0.17 and 0.33 for predicting no change"}}, "limits": "The atoms are at rest and the interfaces abrupt. Each layer is taken as coherent and uniform, whether or not it could be grown so. This method's gaps are mostly too small, by up to about 0.3 eV in cubic III–V compounds, 0.5 in cubic II–VI ones and 0.9 in ZnO, so it can close a narrow gap that is really open. Real interfaces between families mix and dope each other, which is left out. Against the centre of the top levels in cells of 256 atoms, in r²SCAN without spin–orbit coupling, an alloy's valence edge was mostly within 0.04 eV, but up to 0.12 too low in alloys of very unlike anions, whose highest, partly localised level lay up to 0.18 above it. The small cell also mixes the valleys, so the conduction edge can lie 0.3 eV above the cell's lowest level, and is then uncertain by about 0.1.", "definition": "A barrier is the step in energy that a carrier meets in passing from the first layer into the second, as the mean of the superlattice's two interfaces. For electrons it is the second layer's conduction edge less the first's, and for holes the first layer's valence edge less the second's.", "barriers_eV": {"HSE06": {"electrons": 0.656, "holes": 0.988}, "HSE06 with spin–orbit coupling": {"electrons": 0.656, "holes": 0.963}}, "alignment_as_calculated": "of type I, with both carriers in the first layer", "first_layer": {"material": "GaSb", "cell": "four atoms", "unstrained_a_by_Vegards_law_A": 6.109, "mean_strain_in_plane_percent": 0.0, "strain_along_growth_axis_percent": 0.0, "mean_tensile_stress_in_plane_GPa": -0.1, "mean_bond_lengths_A": {"Ga–Sb": 2.645}, "band_gap_eV": {"HSE06": 0.815, "HSE06 with spin–orbit coupling": 0.593}, "HSE06_valleys_above_conduction_edge_eV": {"Γ": [-0.0], "L": [0.19, 0.19, 0.19, 0.19], "Δ": [0.55, 0.55, 0.55], "X": [0.6, 0.6, 0.6]}, "r2SCAN_splitting_of_top_two_valence_bands_eV": 0.0, "structure_before_relaxing": {"cell_A": [[4.32, 0.0, 0.0], [0.0, 6.109, 0.0], [0.0, 0.0, 4.32]], "symbols": ["Ga", "Sb", "Ga", "Sb"], "positions_A": [[0.0, 0.0, 1.08], [0.0, 1.527, 3.24], [2.16, 3.054, 3.24], [2.16, 4.582, 1.08]]}, "structure_after_relaxing": {"cell_A": [[4.32, 0.0, 0.0], [0.0, 6.109, 0.0], [0.0, 0.0, 4.32]], "symbols": ["Ga", "Sb", "Ga", "Sb"], "positions_A": [[0.0, 0.0, 1.08], [0.0, 1.527, 3.24], [2.16, 3.054, 3.24], [2.16, 4.582, 1.08]]}}, "second_layer": {"material": "Zn0.6875Mg0.3125Te", "cell": "one special quasirandom structure of 32 atoms", "unstrained_a_by_Vegards_law_A": 6.201, "mean_strain_in_plane_percent": -1.48, "strain_along_growth_axis_percent": 1.24, "mean_tensile_stress_in_plane_GPa": -1.3, "mean_bond_lengths_A": {"Mg–Te": 2.746, "Zn–Te": 2.637}, "band_gap_eV": {"HSE06": 2.459, "HSE06 with spin–orbit coupling": 2.213}, "HSE06_valleys_above_conduction_edge_eV": {"Γ": [0.0], "L": [0.57, 0.57, 0.38, 0.39], "X": [0.59, 0.59, 0.42], "Δ": [0.66, 0.66, 0.5]}, "splitting_of_top_two_valence_bands_from_its_parents_under_this_strain_eV": 0.107, "small_cells_own_highest_level_above_the_valence_edge_eV": -0.002, "structure_before_relaxing": {"cell_A": [[8.639, 0.0, 0.0], [0.0, 12.218, 0.0], [0.0, 0.0, 8.849]], "symbols": ["Zn", "Te", "Zn", "Te", "Mg", "Te", "Zn", "Te", "Zn", "Te", "Zn", "Te", "Zn", "Te", "Mg", "Te", "Zn", "Te", "Zn", "Te", "Zn", "Te", "Zn", "Te", "Zn", "Te", "Mg", "Te", "Mg", "Te", "Mg", "Te"], "positions_A": [[0.0, 0.0, 1.106], [0.0, 1.527, 3.318], [2.16, 3.054, 3.318], [2.16, 4.582, 1.106], [0.0, 0.0, 5.53], [0.0, 1.527, 7.742], [2.16, 3.054, 7.742], [2.16, 4.582, 5.53], [0.0, 6.109, 1.106], [0.0, 7.636, 3.318], [2.16, 9.164, 3.318], [2.16, 10.691, 1.106], [0.0, 6.109, 5.53], [0.0, 7.636, 7.742], [2.16, 9.164, 7.742], [2.16, 10.691, 5.53], [4.32, 0.0, 1.106], [4.32, 1.527, 3.318], [6.48, 3.054, 3.318], [6.48, 4.582, 1.106], [4.32, 0.0, 5.53], [4.32, 1.527, 7.742], [6.48, 3.054, 7.742], [6.48, 4.582, 5.53], [4.32, 6.109, 1.106], [4.32, 7.636, 3.318], [6.48, 9.164, 3.318], [6.48, 10.691, 1.106], [4.32, 6.109, 5.53], [4.32, 7.636, 7.742], [6.48, 9.164, 7.742], [6.48, 10.691, 5.53]]}, "structure_after_relaxing": {"cell_A": [[8.639, 0.0, 0.0], [0.0, 12.218, 0.0], [0.0, 0.0, 8.878]], "symbols": ["Zn", "Te", "Zn", "Te", "Mg", "Te", "Zn", "Te", "Zn", "Te", "Zn", "Te", "Zn", "Te", "Mg", "Te", "Zn", "Te", "Zn", "Te", "Zn", "Te", "Zn", "Te", "Zn", "Te", "Mg", "Te", "Mg", "Te", "Mg", "Te"], "positions_A": [[0.022, 0.089, 1.12], [-0.002, 1.606, 3.243], [2.164, 3.067, 3.307], [2.17, 4.535, 1.113], [0.008, 0.088, 5.529], [0.008, 1.58, 7.849], [2.161, 3.066, 7.797], [2.112, 4.459, 5.55], [0.017, 6.046, 1.122], [0.066, 7.538, 3.327], [2.154, 9.159, 3.284], [2.149, 10.768, 1.184], [0.022, 6.033, 5.531], [0.008, 7.467, 7.764], [2.146, 9.193, 7.792], [2.216, 10.672, 5.457], [4.293, 0.093, 1.122], [4.317, 1.556, 3.331], [6.472, 3.072, 3.307], [6.467, 4.56, 1.123], [4.287, 0.079, 5.537], [4.304, 1.537, 7.768], [6.474, 3.063, 7.808], [6.545, 4.473, 5.549], [4.302, 6.05, 1.121], [4.263, 7.602, 3.236], [6.494, 9.196, 3.302], [6.485, 10.849, 1.113], [4.319, 6.082, 5.536], [4.321, 7.544, 7.855], [6.504, 9.183, 7.811], [6.403, 10.748, 5.559]]}}, "superlattice_before_relaxing": {"cell_A": [[8.639, 0.0, 0.0], [0.0, 12.218, 0.0], [0.0, 0.0, 35.035]], "symbols": ["Ga", "Sb", "Ga", "Sb", "Ga", "Sb", "Ga", "Sb", "Ga", "Sb", "Ga", "Sb", "Ga", "Sb", "Ga", "Sb", "Ga", "Sb", "Ga", "Sb", "Ga", "Sb", "Ga", "Sb", "Ga", "Sb", "Ga", "Sb", "Ga", "Sb", "Ga", "Sb", "Ga", "Sb", "Ga", "Sb", "Ga", "Sb", "Ga", "Sb", "Ga", "Sb", "Ga", "Sb", "Ga", "Sb", "Ga", "Sb", "Ga", "Sb", "Ga", "Sb", "Ga", "Sb", "Ga", "Sb", "Ga", "Sb", "Ga", "Sb", "Ga", "Sb", "Ga", "Sb", "Zn", "Te", "Zn", "Te", "Mg", "Te", "Zn", "Te", "Zn", "Te", "Zn", "Te", "Zn", "Te", "Mg", "Te", "Zn", "Te", "Zn", "Te", "Zn", "Te", "Zn", "Te", "Zn", "Te", "Mg", "Te", "Mg", "Te", "Mg", "Te", "Zn", "Te", "Zn", "Te", "Mg", "Te", "Zn", "Te", "Zn", "Te", "Zn", "Te", "Zn", "Te", "Mg", "Te", "Zn", "Te", "Zn", "Te", "Zn", "Te", "Zn", "Te", "Zn", "Te", "Mg", "Te", "Mg", "Te", "Mg", "Te"], "positions_A": [[0.0, -0.0, 1.08], [0.0, 1.527, 3.24], [2.16, 3.054, 3.24], [2.16, 4.582, 1.08], [0.0, -0.0, 5.4], [0.0, 1.527, 7.56], [2.16, 3.054, 7.56], [2.16, 4.582, 5.4], [0.0, -0.0, 9.719], [0.0, 1.527, 11.879], [2.16, 3.054, 11.879], [2.16, 4.582, 9.719], [0.0, -0.0, 14.039], [0.0, 1.527, 16.199], [2.16, 3.054, 16.199], [2.16, 4.582, 14.039], [0.0, 6.109, 1.08], [0.0, 7.636, 3.24], [2.16, 9.164, 3.24], [2.16, 10.691, 1.08], [0.0, 6.109, 5.4], [0.0, 7.636, 7.56], [2.16, 9.164, 7.56], [2.16, 10.691, 5.4], [0.0, 6.109, 9.719], [0.0, 7.636, 11.879], [2.16, 9.164, 11.879], [2.16, 10.691, 9.719], [0.0, 6.109, 14.039], [0.0, 7.636, 16.199], [2.16, 9.164, 16.199], [2.16, 10.691, 14.039], [4.32, -0.0, 1.08], [4.32, 1.527, 3.24], [6.48, 3.054, 3.24], [6.48, 4.582, 1.08], [4.32, -0.0, 5.4], [4.32, 1.527, 7.56], [6.48, 3.054, 7.56], [6.48, 4.582, 5.4], [4.32, -0.0, 9.719], [4.32, 1.527, 11.879], [6.48, 3.054, 11.879], [6.48, 4.582, 9.719], [4.32, -0.0, 14.039], [4.32, 1.527, 16.199], [6.48, 3.054, 16.199], [6.48, 4.582, 14.039], [4.32, 6.109, 1.08], [4.32, 7.636, 3.24], [6.48, 9.164, 3.24], [6.48, 10.691, 1.08], [4.32, 6.109, 5.4], [4.32, 7.636, 7.56], [6.48, 9.164, 7.56], [6.48, 10.691, 5.4], [4.32, 6.109, 9.719], [4.32, 7.636, 11.879], [6.48, 9.164, 11.879], [6.48, 10.691, 9.719], [4.32, 6.109, 14.039], [4.32, 7.636, 16.199], [6.48, 9.164, 16.199], [6.48, 10.691, 14.039], [0.022, 0.089, 18.399], [8.638, 1.606, 20.522], [2.164, 3.067, 20.586], [2.17, 4.535, 18.392], [0.008, 0.088, 22.807], [0.008, 1.58, 25.128], [2.161, 3.066, 25.075], [2.112, 4.459, 22.829], [0.017, 6.046, 18.401], [0.066, 7.538, 20.606], [2.154, 9.159, 20.563], [2.149, 10.768, 18.463], [0.022, 6.033, 22.81], [0.008, 7.467, 25.043], [2.146, 9.193, 25.071], [2.216, 10.672, 22.736], [4.293, 0.093, 18.401], [4.317, 1.556, 20.61], [6.472, 3.072, 20.586], [6.467, 4.56, 18.402], [4.287, 0.079, 22.816], [4.304, 1.537, 25.047], [6.474, 3.063, 25.086], [6.545, 4.473, 22.828], [4.302, 6.05, 18.399], [4.263, 7.602, 20.515], [6.494, 9.196, 20.581], [6.485, 10.849, 18.392], [4.319, 6.082, 22.815], [4.321, 7.544, 25.134], [6.504, 9.183, 25.09], [6.403, 10.748, 22.838], [0.022, 0.089, 27.277], [8.638, 1.606, 29.4], [2.164, 3.067, 29.464], [2.17, 4.535, 27.27], [0.008, 0.088, 31.686], [0.008, 1.58, 34.006], [2.161, 3.066, 33.953], [2.112, 4.459, 31.707], [0.017, 6.046, 27.279], [0.066, 7.538, 29.484], [2.154, 9.159, 29.441], [2.149, 10.768, 27.341], [0.022, 6.033, 31.688], [0.008, 7.467, 33.921], [2.146, 9.193, 33.949], [2.216, 10.672, 31.614], [4.293, 0.093, 27.279], [4.317, 1.556, 29.488], [6.472, 3.072, 29.464], [6.467, 4.56, 27.28], [4.287, 0.079, 31.694], [4.304, 1.537, 33.925], [6.474, 3.063, 33.964], [6.545, 4.473, 31.706], [4.302, 6.05, 27.278], [4.263, 7.602, 29.393], [6.494, 9.196, 29.459], [6.485, 10.849, 27.27], [4.319, 6.082, 31.693], [4.321, 7.544, 34.012], [6.504, 9.183, 33.968], [6.403, 10.748, 31.716]]}, "superlattice_after_relaxing": {"cell_A": [[8.639, 0.0, 0.0], [0.0, 12.218, 0.0], [0.0, 0.0, 35.035]], "symbols": ["Ga", "Sb", "Ga", "Sb", "Ga", "Sb", "Ga", "Sb", "Ga", "Sb", "Ga", "Sb", "Ga", "Sb", "Ga", "Sb", "Ga", "Sb", "Ga", "Sb", "Ga", "Sb", "Ga", "Sb", "Ga", "Sb", "Ga", "Sb", "Ga", "Sb", "Ga", "Sb", "Ga", "Sb", "Ga", "Sb", "Ga", "Sb", "Ga", "Sb", "Ga", "Sb", "Ga", "Sb", "Ga", "Sb", "Ga", "Sb", "Ga", "Sb", "Ga", "Sb", "Ga", "Sb", "Ga", "Sb", "Ga", "Sb", "Ga", "Sb", "Ga", "Sb", "Ga", "Sb", "Zn", "Te", "Zn", "Te", "Mg", "Te", "Zn", "Te", "Zn", "Te", "Zn", "Te", "Zn", "Te", "Mg", "Te", "Zn", "Te", "Zn", "Te", "Zn", "Te", "Zn", "Te", "Zn", "Te", "Mg", "Te", "Mg", "Te", "Mg", "Te", "Zn", "Te", "Zn", "Te", "Mg", "Te", "Zn", "Te", "Zn", "Te", "Zn", "Te", "Zn", "Te", "Mg", "Te", "Zn", "Te", "Zn", "Te", "Zn", "Te", "Zn", "Te", "Zn", "Te", "Mg", "Te", "Mg", "Te", "Mg", "Te"], "positions_A": [[-0.0, 0.045, 1.243], [-0.001, 1.651, 3.312], [2.161, 3.16, 3.276], [2.166, 4.583, 1.06], [-0.001, 0.081, 5.436], [-0.003, 1.618, 7.585], [2.156, 3.146, 7.586], [2.16, 4.686, 5.431], [-0.001, 0.093, 9.742], [-0.003, 1.618, 11.896], [2.157, 3.143, 11.917], [2.159, 4.667, 9.751], [-0.003, 0.1, 14.052], [0.006, 1.574, 16.23], [2.16, 3.076, 16.15], [2.16, 4.691, 14.066], [-0.002, 6.072, 1.146], [-0.004, 7.733, 3.22], [2.155, 9.275, 3.25], [2.15, 10.771, 1.084], [-0.002, 6.21, 5.4], [-0.004, 7.724, 7.578], [2.155, 9.252, 7.597], [2.156, 10.769, 5.433], [-0.002, 6.195, 9.743], [-0.005, 7.721, 11.908], [2.155, 9.251, 11.917], [2.156, 10.781, 9.756], [-0.004, 6.213, 14.086], [-0.003, 7.664, 16.292], [2.154, 9.172, 16.164], [2.156, 10.787, 14.075], [4.318, 0.039, 1.162], [4.317, 1.635, 3.264], [6.474, 3.159, 3.271], [6.47, 4.578, 1.051], [4.317, 0.08, 5.413], [4.315, 1.615, 7.575], [6.475, 3.145, 7.586], [6.475, 4.684, 5.429], [4.316, 0.093, 9.744], [4.316, 1.613, 11.911], [6.475, 3.142, 11.921], [6.476, 4.667, 9.754], [4.32, 0.098, 14.082], [4.31, 1.569, 16.274], [6.477, 3.068, 16.179], [6.476, 4.679, 14.081], [4.32, 6.077, 1.221], [4.318, 7.743, 3.266], [6.478, 9.277, 3.262], [6.487, 10.773, 1.103], [4.318, 6.212, 5.425], [4.316, 7.729, 7.588], [6.477, 9.251, 7.596], [6.479, 10.771, 5.439], [4.317, 6.194, 9.74], [4.318, 7.727, 11.892], [6.477, 9.252, 11.898], [6.478, 10.785, 9.747], [4.321, 6.215, 14.054], [4.318, 7.672, 16.245], [6.48, 9.173, 16.135], [6.48, 10.784, 14.05], [0.024, 0.013, 18.293], [8.638, 1.491, 20.476], [2.161, 2.97, 20.56], [2.164, 4.535, 18.409], [0.016, 0.012, 22.789], [0.01, 1.492, 25.112], [2.164, 2.98, 25.056], [2.113, 4.364, 22.805], [0.017, 6.1, 18.386], [0.068, 7.473, 20.656], [2.16, 9.071, 20.55], [2.154, 10.65, 18.415], [0.025, 5.939, 22.815], [0.007, 7.394, 25.028], [2.153, 9.101, 25.02], [2.222, 10.605, 22.706], [4.294, 0.02, 18.364], [4.32, 1.46, 20.6], [6.478, 2.98, 20.565], [6.476, 4.561, 18.428], [4.295, 0.005, 22.806], [4.309, 1.452, 25.038], [6.477, 2.978, 25.063], [6.547, 4.382, 22.806], [4.303, 6.091, 18.302], [4.264, 7.517, 20.52], [6.492, 9.099, 20.548], [6.482, 10.724, 18.319], [4.319, 5.983, 22.798], [4.323, 7.457, 25.105], [6.497, 9.097, 25.035], [6.412, 10.673, 22.79], [0.023, -0.008, 27.261], [8.64, 1.505, 29.39], [2.163, 2.977, 29.42], [2.172, 4.459, 27.241], [0.018, 0.009, 31.698], [0.003, 1.519, 34.027], [2.166, 3.047, 33.988], [2.112, 4.349, 31.67], [0.02, 5.971, 27.256], [0.071, 7.46, 29.457], [2.159, 9.079, 29.401], [2.152, 10.67, 27.292], [0.026, 5.919, 31.628], [0.005, 7.412, 33.831], [2.148, 9.138, 33.891], [2.22, 10.599, 31.56], [4.298, -0.007, 27.256], [4.32, 1.471, 29.451], [6.478, 2.984, 29.416], [6.473, 4.483, 27.247], [4.294, -0.003, 31.656], [4.312, 1.478, 33.886], [6.472, 3.048, 33.968], [6.545, 4.378, 31.653], [4.307, 5.975, 27.259], [4.266, 7.517, 29.384], [6.498, 9.103, 29.421], [6.488, 10.745, 27.228], [4.314, 5.968, 31.661], [4.32, 7.474, 33.973], [6.498, 9.129, 33.93], [6.413, 10.672, 31.667]]}, "run_times": ["r²SCAN+rVV10 relaxation of a strained layer in VASP, 2 runs (4 to 32 atoms): 118 to 4,626 s each on 16 vCPUs (AMD EPYC, Intel Xeon).", "r²SCAN and HSE06 levels of a strained layer in VASP, 2 runs (4 to 32 atoms): 167 to 1,796 s each on 16 vCPUs (AMD EPYC, Intel Xeon).", "r²SCAN levels of a strained layer, without and with spin–orbit coupling, in VASP, 2 runs (4 to 32 atoms): 142 to 1,255 s each on 16 vCPUs (AMD EPYC, Intel Xeon).", "r²SCAN relaxation of the superlattice in VASP (128 atoms): 3,775 s on 60 vCPUs (AMD EPYC)."]}